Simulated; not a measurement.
{"formula": "Ta2C", "space_group": "Pbcn", "property": "phonon spectrum", "method": {"name": "harmonic phonons by finite displacements in r²SCAN", "program": "The DFT code for the forces and phonopy 4.13 for the interpolation, with our own scripts for the force constants and sums", "known_error": "In our tests on crystals that r²SCAN makes metals without moments, the entropy at 298 K was typically 2% from the measured one and at worst 13% too low (13 crystals), the highest optical frequency at Γ, without any longitudinal shift, typically 4% and at worst 14% (14), and the zone's boundary wasn't tested."}, "notes": ["The force constants are from frozen waves at 10 distinct wavevectors, on a superlattice that is at least 12 Å across.", "The electrons are smeared by 0.15 eV, which weakens any anomaly that comes from the Fermi surface.", "The sums over the modes are given whether or not the crystal survives to each temperature, and leave out anharmonicity, thermal expansion and the electrons' part.", "The k-points can move a metal's low modes far: in our tests a denser mesh raised one by half in one metal, and made a large imaginary one real in another.", "An instability that the Fermi surface causes between the calculated wavevectors could be missed, as could a weak one to a uniform strain.", "The Debye temperature is that of a Debye spectrum with the same mean frequency, and can lie far from the usual one, which rests on the sound waves.", "The dispersion's lines are in the reciprocal axes of the conventional cell, and run from Γ up to the wave that doubles the primitive cell. A point with * is interpolated, which is least sure for the lowest branches, and can make a real mode imaginary.", "Wavevectors q are in the reciprocal axes of the conventional cell.", "The values leave out spin–orbit coupling."], "structure": {"cell": {"a": 4.911, "b": 6.25, "c": 5.387}, "sites": [["Ta", "8d", 0.2432, 0.121, 0.0776], ["C", "4c", 0, 0.3803, 0.25]], "relaxed_in": "r²SCAN", "starting_structure": "a calculated one from the Alexandria database"}, "values": {"has_imaginary_modes": false, "highest_frequency_cm-1": 720, "optical_frequencies_at_gamma_cm-1": [113, 117, 126, 129, 135, 137, 143, 144, 145, 155, 156, 156, 161, 173, 174, 179, 183, 189, 193, 214, 233, 585, 621, 623, 625, 631, 641, 650, 673, 676, 679, 680, 720], "frequencies_at_zone_boundary_cm-1": {"q = (0, 1/2, 0)": [74, 74, 84, 84, 123, 123, 135, 135, 145, 145, 148, 148, 156, 156, 165, 165, 170, 170, 175, 175, 179, 179, 218, 218, 612, 612, 622, 622, 642, 642, 649, 649, 670, 670, 703, 703], "q = (0, 0, 1/2)": [84, 84, 88, 88, 130, 130, 135, 135, 139, 139, 147, 147, 150, 150, 163, 163, 174, 174, 175, 175, 185, 185, 221, 221, 614, 614, 615, 615, 637, 637, 647, 647, 692, 692, 699, 699], "q = (1/2, 0, 0)": [94, 94, 99, 99, 130, 130, 136, 136, 142, 142, 150, 150, 157, 157, 158, 158, 160, 160, 181, 181, 204, 204, 208, 208, 619, 619, 620, 620, 644, 644, 647, 647, 685, 685, 702, 702], "q = (0, 1/2, 1/2)": [99, 99, 99, 99, 124, 124, 124, 124, 144, 144, 144, 144, 164, 164, 164, 164, 173, 173, 173, 173, 199, 199, 199, 199, 621, 621, 621, 621, 642, 642, 642, 642, 685, 685, 685, 685], "q = (1/2, 1/2, 0)": [100, 100, 114, 114, 123, 123, 129, 129, 141, 141, 147, 147, 162, 162, 165, 165, 165, 165, 177, 177, 198, 198, 199, 199, 615, 615, 625, 625, 643, 643, 648, 648, 682, 682, 715, 715], "q = (1/2, 1/2, 1/2)": [112, 112, 112, 112, 131, 131, 131, 131, 147, 147, 147, 147, 150, 150, 150, 150, 164, 164, 164, 164, 201, 201, 201, 201, 622, 622, 622, 622, 649, 649, 649, 649, 692, 692, 692, 692], "q = (1/2, 0, 1/2)": [115, 115, 115, 115, 127, 127, 127, 127, 146, 146, 146, 146, 154, 154, 154, 154, 165, 165, 165, 165, 206, 206, 206, 206, 631, 631, 631, 631, 640, 640, 640, 640, 688, 688, 688, 688]}, "dispersion_cm-1": {"(ζ, 0, 0)": {"ζ = 0": [0, 0, 0, 113, 117, 126, 129, 135, 137, 143, 144, 145, 155, 156, 156, 161, 173, 174, 179, 183, 189, 193, 214, 233, 585, 621, 623, 625, 631, 641, 650, 673, 676, 679, 680, 720], "ζ = 1/4*": [55, 56, 92, 115, 118, 121, 132, 135, 138, 143, 146, 147, 150, 151, 161, 163, 169, 173, 180, 183, 188, 198, 214, 226, 595, 621, 629, 630, 632, 632, 650, 665, 680, 683, 684, 718], "ζ = 1/2": [94, 94, 99, 99, 130, 130, 136, 136, 142, 142, 150, 150, 157, 157, 158, 158, 160, 160, 181, 181, 204, 204, 208, 208, 619, 619, 620, 620, 644, 644, 647, 647, 685, 685, 702, 702]}, "(0, ζ, 0)": {"ζ = 0": [0, 0, 0, 113, 117, 126, 129, 135, 137, 143, 144, 145, 155, 156, 156, 161, 173, 174, 179, 183, 189, 193, 214, 233, 585, 621, 623, 625, 631, 641, 650, 673, 676, 679, 680, 720], "ζ = 1/4*": [41, 43, 71, 103, 110, 129, 129, 130, 141, 145, 146, 149, 156, 162, 163, 164, 168, 174, 176, 178, 183, 185, 213, 229, 595, 616, 625, 631, 633, 640, 645, 666, 670, 675, 689, 715], "ζ = 1/2": [74, 74, 84, 84, 123, 123, 135, 135, 145, 145, 148, 148, 156, 156, 165, 165, 170, 170, 175, 175, 179, 179, 218, 218, 612, 612, 622, 622, 642, 642, 649, 649, 670, 670, 703, 703]}, "(0, 0, ζ)": {"ζ = 0": [0, 0, 0, 113, 117, 126, 129, 135, 137, 143, 144, 145, 155, 156, 156, 161, 173, 174, 179, 183, 189, 193, 214, 233, 585, 621, 623, 625, 631, 641, 650, 673, 676, 679, 680, 720], "ζ = 1/4*": [43, 48, 80, 108, 119, 123, 129, 134, 140, 140, 142, 147, 150, 154, 161, 168, 174, 175, 176, 183, 184, 199, 207, 230, 597, 618, 618, 623, 632, 642, 646, 658, 684, 687, 688, 714], "ζ = 1/2": [84, 84, 88, 88, 130, 130, 135, 135, 139, 139, 147, 147, 150, 150, 163, 163, 174, 174, 175, 175, 185, 185, 221, 221, 614, 614, 615, 615, 637, 637, 647, 647, 692, 692, 699, 699]}}, "density_of_states": {"bin_width_cm-1": 40, "percent_of_modes": [0, 2, 10, 28, 20, 6, 0, 0, 0, 0, 0, 0, 0, 0, 0, 15, 9, 10, 0]}, "mean_frequency_cm-1": 317, "mean_frequency_by_element_cm-1": {"Ta": 155, "C": 641}, "debye_temperature_of_the_mean_frequency_K": 608, "widest_gap_cm-1": 352, "branch_groups": [{"branches": 24, "range_cm-1": [0, 233], "kinetic_energy_percent": {"Ta": 99}}, {"branches": 12, "range_cm-1": [585, 720], "kinetic_energy_percent": {"C": 98}}], "zero_point_energy_meV_per_atom": 59.0, "vibrational_free_energy_meV_per_atom": {"50 K": 59, "100 K": 56, "200 K": 43, "298 K": 22, "600 K": -81, "1000 K": -273}, "vibrational_entropy_J_per_K_mol_atoms": {"50 K": 1.7, "100 K": 7.4, "200 K": 17.2, "298 K": 24.5, "600 K": 39.7, "1000 K": 51.9}, "isochoric_heat_capacity_J_per_K_mol_atoms": {"50 K": 4.7, "100 K": 11.5, "200 K": 16.8, "298 K": 19.8, "600 K": 23.3, "1000 K": 24.3}, "isochoric_specific_heat_at_298_K_J_per_g_K": 0.159, "mean_on_site_force_constant_N_per_m": {"Ta": 296, "C": 296}, "rms_displacement_along_one_axis_at_298_K_Å": {"Ta": 0.049, "C": 0.058}, "rms_displacement_along_one_axis_at_0_K_Å": {"Ta": 0.026, "C": 0.048}, "rms_displacement_by_axis_at_298_K_Å": {"Ta": {"a": 0.049, "b": 0.049, "c": 0.05}, "C": {"a": 0.059, "b": 0.059, "c": 0.056}}}, "measured": ["Measured on Ta2C (hexagonal, P-3m1): heat capacity 60.9 J/(mol K) (298 K).", "Measured on Ta2C (P-3m1): heat capacity 60.95 J/(mol K) (298.15 K).", "Measured on Ta2C (hexagonal, P-3m1): standard entropy 83.7 J/(mol K) (298 K).", "Measured on Ta2C (P-3m1): standard entropy 20.7 cal/(mol K) (298 K)."], "ground_state": {"method": "r²SCAN", "program": "dft", "energy_above_hull_meV_per_atom": 51, "magnetic_order": "none"}, "notes_on_the_results": {"notes": ["The zone's boundary is listed only where a wave doubles the cell. The softest mode there has 98% of its kinetic energy on Ta. Ta moves furthest.", "The remaining notes are on the crystal's structure and ground state.", "The crystal lies 51 meV per atom above another structure of this formula, a measured one (COD 8101059) in space group P-3m1."]}, "run_times": {"this_property": ["r²SCAN single point, 64 runs: from 20 s (12 atoms, 576 k-points) to 5.3 min (48 atoms, 144 k-points) on 16 vCPUs, summing to 2.2 h.", "phonopy, phonon spectrum and thermal properties from given force constants (12 atoms): 2 s on 4 vCPUs (AMD EPYC).", "phonopy, phonon density of states from given force constants (12 atoms): 2 s on 4 vCPUs (AMD EPYC).", "phonopy, phonon dispersion from given force constants (12 atoms): 2 s on 4 vCPUs (AMD EPYC).", "Together these used 35 vCPU-hours."]}}